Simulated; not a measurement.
{"formula": "Sr6CoRu2O12", "space_group": "C2/m", "property": "electric field gradients and quadrupole couplings", "method": {"name": "r²SCAN+U (U = 2.3 eV on Co)", "program": "dft", "known_error": "In our tests on 74 crystals, none a known magnet or with a U, 83 quadrupole couplings lay typically 10% from the measured ones, but small ones can be far off, and in four salts with nearly degenerate d orbitals Fe's Mössbauer splittings were mostly 1.6 to 3 times too large."}, "notes": ["The gradients are for atoms at rest. Vzz is the tensor's principal value of largest size. A coupling is the size of eQVzz/h, for the isotope's tabulated quadrupole moment Q (Stone, IAEA, INDC(NDS)-0833, 2021). A site's number counts its element's sites in the structure's order.", "The gradients are those of the magnetic state, whose order, uneven filling of the orbitals or slight distortion can give a site a gradient or an asymmetry that the structure's symmetry forbids. Where it makes a site's atoms differ, the largest is given. An NQR line leaves out the hyperfine field of that order, which would split it.", "The remaining notes are on the crystal's structure and ground state.", "r²SCAN+U can choose the wrong magnetic order, or give one to a crystal that really has none."], "caution": "Some of these results are doubtful; see the notes after them.", "values": {"sites": {"Sr1": {"Vzz_1e21_V_per_m2": -6.43, "asymmetry": 0.2, "isotope": "87Sr", "quadrupole_coupling_size_MHz": 47.4, "highest_NQR_line_MHz": 7.88}, "Sr2": {"Vzz_1e21_V_per_m2": -3.08, "asymmetry": 0.71, "isotope": "87Sr", "quadrupole_coupling_size_MHz": 22.7, "highest_NQR_line_MHz": 3.62}, "Sr3": {"Vzz_1e21_V_per_m2": 2.58, "asymmetry": 0.82, "isotope": "87Sr", "quadrupole_coupling_size_MHz": 19.0, "highest_NQR_line_MHz": 2.99}, "Co": {"Vzz_1e21_V_per_m2": -10.3, "asymmetry": 0.38, "Vzz_axis": "along a", "isotope": "59Co", "quadrupole_coupling_size_MHz": 105, "highest_NQR_line_MHz": 22.2}, "Ru": {"Vzz_1e21_V_per_m2": 1.43, "asymmetry": 0.4, "isotope": "101Ru", "quadrupole_coupling_size_MHz": 15.9, "highest_NQR_line_MHz": 4.65}, "O1": {"Vzz_1e21_V_per_m2": 7.99, "asymmetry": 0.08, "isotope": "17O", "quadrupole_coupling_size_MHz": 4.95, "highest_NQR_line_MHz": 1.48}, "O2": {"Vzz_1e21_V_per_m2": -1.79, "asymmetry": 0.2, "isotope": "17O", "quadrupole_coupling_size_MHz": 1.11, "highest_NQR_line_MHz": 0.331}, "O3": {"Vzz_1e21_V_per_m2": 6.1, "asymmetry": 0.03, "isotope": "17O", "quadrupole_coupling_size_MHz": 3.77, "highest_NQR_line_MHz": 1.13}, "O4": {"Vzz_1e21_V_per_m2": 6.23, "asymmetry": 0.06, "isotope": "17O", "quadrupole_coupling_size_MHz": 3.86, "highest_NQR_line_MHz": 1.16}, "O5": {"Vzz_1e21_V_per_m2": 8.32, "asymmetry": 0.07, "isotope": "17O", "quadrupole_coupling_size_MHz": 5.15, "highest_NQR_line_MHz": 1.54}}}, "structure": {"cell": {"a": 16.597, "b": 5.543, "c": 6.872, "beta": 113.74}, "sites": [["Sr", "4i", 0.1128, 0, 0.7102], ["Sr", "4i", 0.208, 0, 0.2898], ["Sr", "4i", 0.4515, 0, 0.7124], ["Co", "2a", 0, 0, 0], ["Ru", "4i", 0.3337, 0, 0.0008], ["O", "4e", 0.25, 0.25, 0], ["O", "4i", 0.0559, 0, 0.3296], ["O", "4i", 0.2806, 0, 0.6825], ["O", "4i", 0.3858, 0, 0.3172], ["O", "8j", 0.0865, 0.2584, -0.0001]], "relaxed_in": "r²SCAN+U (U = 2.3 eV on Co)", "starting_structure": "a guess, made by putting other elements into another crystal's structure, and relaxing or resizing it with learned potentials"}, "ground_state": {"method": "r²SCAN+U", "program": "dft", "energy_above_hull_meV_per_atom": 0, "magnetic_order": "antiferromagnetic"}, "notes_on_the_results": {"notes": ["By Löwdin's projections, Co's d orbitals hold 7.18 electrons, and dxy + dx²−y² − (dxz + dyz)/2 − dz² is −0.45, with z along the axis of Vzz. These counts move charge from anions to cations, so they compare only between sites with like neighbours, and to about 0.03 electron. A positive imbalance makes Vzz more positive, but uneven p orbitals, which aren't counted, often outweigh it.", "Where the asymmetry is near 1, Vzz's sign and axis say little.", "The remaining notes are on the crystal's structure and ground state.", "The electrons with a U may settle in several states, and this is the lowest that a search found in this cell.", "The crystal has moments on Ru, which has no U, and in our tests on such compounds the gap in r²SCAN+U was typically a third of HSE06's.", "The ground state leaves out spin–orbit coupling, which is strong on Ru, and can change or remove the moments, and with them the order and any gap."]}, "run_times": {"this_property": ["r²SCAN+U single point with electric field gradients (42 atoms, 80 k-points, spin-polarised): 57 s on 16 vCPUs (AMD EPYC).", "r²SCAN+U single point (42 atoms, 80 k-points, spin-polarised): 78 s on 16 vCPUs (AMD EPYC).", "Together these used 36 vCPU-minutes."]}}